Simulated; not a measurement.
{"formula": "AgAlO2", "space_group": "Pna2_1", "property": "surface energy and band edges", "of": {"face": "(1 1 0)", "terminations": ["AlO, with O at 0.42 Å beneath it as cut", "Ag, with Ag at 0.45 Å and O at 0.58 Å beneath it as cut"]}, "method": {"name": "r²SCAN on a slab, with HSE06 for the band edges that are marked so", "program": "dft", "known_error": "In our tests on ten faces, ionisation energies were on average 0.4 eV off in HSE06 and 0.8 in r²SCAN, and up to 1.1 and 1.7 too low (MgO), and seven faces' affinities 0.3 and 0.4 eV off on average, and up to 0.9 and 1.2; the surface energy is untested."}, "notes": ["The band edges are the crystal's own, and leave out the face's states in the gap, which either side may hold.", "The cut breaks 12.6 Ag–O (2.34 to 2.50 Å), 4.2 Ag–Ag (3.14 Å) and 4.2 Al–O (1.76 Å) bonds per nm², for the two new faces together.", "The Ag–Ag pairs were taken for bonds by their distances alone. Here those atoms are at most weakly bonded to each other, so those pairs are better read as contacts.", "The slab's two sides differ, so its energy and stress are their means, and any pair of numbers is in the order of the terminations.", "The slab is bare and stoichiometric. A learned potential (PET-OMat) chose its cut and starting positions, from which r²SCAN relaxed it, with its middle held. A reconstruction may have been missed.", "The remaining notes are on the crystal's structure and ground state.", "A real form can lie above another if it is made at high pressure or temperature. DFT can also misrank two forms, as r²SCAN puts rutile above anatase, and hcp Co above bcc.", "r²SCAN puts Cu's and Ag's filled d levels too high, so such a compound's gap is typically 0.8 to 1.5 eV too narrow, and can close."], "caution": "Some of these results are doubtful; see the notes after them.", "structure": {"cell": {"a": 5.395, "b": 6.97, "c": 5.417}, "sites": [["Ag", "4a", 0.053, 0.135, 0], ["Al", "4a", 0.0643, 0.6245, -0.0002], ["O", "4a", 0.0313, 0.5682, 0.3145], ["O", "4a", 0.1217, 0.1735, 0.4355]], "relaxed_in": "r²SCAN", "starting_structure": "a measured one from the Crystallography Open Database", "slab": {"atoms": 80, "thickness_A": 21.3, "surface_cell": {"a": 5.42, "b": 8.81, "gamma": 90.0}}}, "values": {"mean_surface_energy_J_per_m2": 1.14, "ionisation_energy_eV": [6.65, 5.56], "electron_affinity_eV": [5.38, 4.28], "ionisation_energy_hse06_eV": [7.5, 6.23], "electron_affinity_hse06_eV": [5.12, 3.85], "filled_surface_states_above_valence_top_eV": 0.52, "mean_tensile_surface_stress_averaged_over_directions_N_per_m": -0.6, "outer_atoms_move_out_from_slab_middle_A": [{"O": -0.05, "Al": -0.33}, {"Ag": -0.63}]}, "ground_state": {"method": "r²SCAN", "program": "dft", "energy_above_hull_meV_per_atom": 83, "magnetic_order": "none"}, "notes_on_the_results": {"notes": ["Relaxing moves Ag atoms by up to 1.4 Å, so the values are of a face that has rearranged, and may no longer end as it was cut.", "Another cut of this face, which the learned potential puts about as low or lower, wasn't calculated to the end or failed a check.", "The remaining notes are on the crystal's structure and ground state.", "The crystal lies 83 meV per atom above another structure of this formula, a measured one (COD 1509232) in space group P6_3/mmc."]}, "run_times": {"this_property": ["The learned potential PET-OMat, first guess at the structure, which DFT may not use (16 atoms): 8 s on 4 vCPUs (AMD EPYC).", "The learned potential PET-OMat, screening and relaxations of candidate slabs, 3 runs (at most 128 atoms): from 2.2 min (1 face) to 15 min (13 faces) on 16 vCPUs (AMD EPYC), summing to 20 min.", "r²SCAN single point, 10 runs: from 16 s (48 atoms, 6 k-points, cell with vacuum) to 9.6 min (160 atoms, 35 k-points, cell with vacuum) on 16 vCPUs, summing to 19 min.", "r²SCAN single point, 12 runs: from 11 s (16 atoms, 72 k-points) to 35 s (32 atoms, 12 k-points, cell with vacuum) on 4 vCPUs (AMD EPYC), summing to 4.8 min.", "r²SCAN relaxation in a fixed cell, 8 runs (cell with vacuum): from 16 s (32 atoms, 9 k-points, 7 steps) to 2.5 min (80 atoms, 15 k-points, 8 steps) on 16 vCPUs, summing to 5.5 min.", "r²SCAN single point with band energies, 4 runs (cell with vacuum): from 66 s (48 atoms, 16 k-points, bands at 28 k-points) to 2.7 min (80 atoms, 24 k-points, bands at 29 k-points) on 16 vCPUs (AMD EPYC), summing to 6.5 min.", "r²SCAN single point with band energies, 2 runs (16 atoms, bands at 1 k-point): 10 s (32 k-points) and 14 s (90 k-points) on 4 vCPUs (AMD EPYC).", "HSE06 single point (16 atoms, 90 k-points): 22 s on 16 vCPUs (AMD EPYC).", "HSE06 single point, 4 runs (cell with vacuum): from 2.5 min (32 atoms, 9 k-points) to 14 min (48 atoms, 6 k-points) on 16 vCPUs (AMD EPYC), summing to 24 min.", "Together these used 21 vCPU-hours.", "These runs were for 5 cuts of its faces together."]}}